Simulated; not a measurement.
{"formula": "FeCo2", "space_group": "Cmmm", "property": "plasma frequency and Fermi velocity", "method": {"name": "r²SCAN", "program": "The DFT code and BoltzTraP2 26.3.1", "known_error": "In our tests on 28 metals, its plasma frequencies missed the measured ones by 13% in the median and were mostly too high, most of all in the magnets Fe and FeSn, at 1.7 and 2.6 times the measured."}, "notes": ["BoltzTraP2 interpolated the bands from 545 irreducible k-points. The sums over the Fermi surface are at 300 K, without spin–orbit coupling. The plasma frequency is Drude's, unscreened. All electrons are taken to have one mean free path λ, which isn't calculated. Correlations that make electrons heavier are left out.", "These are the figures of the magnetic order that is given, and can change much with that order.", "The remaining notes are on the crystal's structure and ground state.", "r²SCAN puts the magnetic metals Cr, Fe and Co too low in energy beside many of their compounds, so one that has been made can seem unstable, most of all where that element is among its competing phases.", "r²SCAN can give a metal moments that are too large, or that the real one lacks, and can choose the wrong order."], "caution": "The crystal's structure or ground state is in some doubt; see the notes after the results.", "structure": {"cell": {"a": 2.811, "b": 12.031, "c": 3.994}, "sites": [["Fe", "4i", 0, 0.3344, 0], ["Co", "2a", 0, 0, 0], ["Co", "2c", 0.5, 0, 0.5], ["Co", "4j", 0, 0.1664, 0.5]], "relaxed_in": "r²SCAN", "starting_structure": "a calculated one from the Alexandria database"}, "values": {"plasma_frequency_eV": 7.1, "rms_fermi_velocity_1e5_m_per_s": 5.65, "resistivity_times_mean_free_path_1e-16_ohm_m2": 7.25, "lowest_plasma_frequency_eV": 6.81, "highest_plasma_frequency_eV": 7.32, "resistivity_times_mean_free_path_along_best_axis_1e-16_ohm_m2": 6.41, "resistivity_times_mean_free_path_along_worst_axis_1e-16_ohm_m2": 9.02, "spin_polarisation_of_current_percent": 60}, "ground_state": {"method": "r²SCAN", "program": "dft", "energy_above_hull_meV_per_atom": 44, "magnetic_order": "ferromagnetic"}, "notes_on_the_results": {"notes": ["The plasma frequency is 7.32 eV along a, 7.15 along c and 6.81 along b, with a root mean square of 7.10.", "The resistivity times λ is 6.41 × 10⁻¹⁶ Ω m² along a, 6.80 along c and 9.02 along b, with a harmonic mean of 7.25.", "The mean plasma frequency is 6.36 eV for the majority spin and 3.16 eV for the minority spin, which add in squares. In these sums the two spins have 0.13 and 0.55 states per eV and atom, with root-mean-square velocities of 11.6 and 2.79 × 10⁵ m/s. With one relaxation time, the current's spin polarisation is 60%, in favour of the majority spin.", "The remaining notes are on the crystal's structure and ground state.", "Another structure of this formula, one from Alexandria in space group P4/mmm, lies 32 meV per atom below the crystal."]}, "run_times": {"this_property": ["r²SCAN single point with band energies, 3 runs (6 atoms, 1,280 k-points, spin-polarised): from 25 s (bands at 320 k-points) to 31 s (bands at 545 k-points) on 16 vCPUs (Intel Xeon), summing to 82 s.", "BoltzTraP2, band interpolation and Boltzmann transport, 2 runs (6 atoms, 16 bands): 28 s (212 irreducible k-points) and 29 s (545 irreducible k-points) on 4 vCPUs (AMD EPYC).", "Together these used 26 vCPU-minutes."]}}